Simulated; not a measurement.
{"formula": "HfAu8Zn2", "space_group": "C2/m", "property": "band gap", "method": {"name": "HSE06, without phonons or spin–orbit coupling", "program": "dft", "known_error": "In our tests HSE06 closed several narrow gaps, of up to 0.3 eV, and an optical one of 0.75 eV. A zero can also be false where the real crystal has a lower symmetry."}, "values": {"band_gap_eV": 0.0, "band_gap_with_spin_orbit_eV": null}, "structure": {"cell": {"a": 14.609, "b": 4.034, "c": 6.679, "beta": 107.22}, "sites": [["Hf", "2a", 0, 0, 0], ["Au", "4i", 0.1072, 0, 0.4581], ["Au", "4i", 0.1788, 0, 0.9088], ["Au", "4i", 0.3574, 0, 0.8043], ["Au", "4i", 0.4587, 0, 0.2728], ["Zn", "4i", 0.2774, 0, 0.3443]], "relaxed_in": "r²SCAN", "starting_structure": "a calculated one from the Alexandria database"}, "ground_state": {"method": "r²SCAN", "program": "dft", "energy_above_hull_meV_per_atom": 29, "band_gap_eV": 0.0, "band_gap_with_spin_orbit_eV": 0.0, "magnetic_order": "none"}, "notes_on_the_results": {"notes": ["HSE06 with spin–orbit coupling wasn't run, since so plain a metal would have no gap with it either."]}, "run_times": {"this_property": ["HSE06 single point with band energies (11 atoms, 80 k-points, bands at 9 k-points): 36 s on 16 vCPUs (AMD EPYC)."]}}